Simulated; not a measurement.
{"material": "amorphous SiO₂/largely crystalline HfO₂ with an oxide layer of 75% Ge and 25% Gd", "family": "dipole layers between amorphous silica and largely crystalline hafnia", "design": {"dopant": "Gd", "codopant": "Ge", "share": 75}, "added_cations_1e14_per_cm2": {"Gd": 1.81, "Ge": 5.44}, "method": "Learned potentials made this structure. NEP89 quenched the two films, and PET-MAD relaxed them, and then, with every mass set to 25 u, melted the middle of the stack at 5000 K, held it at 3200 K for 4.5 ps, cooled it to 1400 K in 9 ps and then to 100 K, and relaxed it. r²SCAN in VASP at 420 eV (PAW, Γ point, dipole correction) then relaxed it for up to 12 steps, towards 0.12 eV/Å. Atoms tagged 0 stayed where the potentials put them, and those tagged 2 moved as one body. A threshold shift is the vacuum step of a blank, which is the same stack with a layer of HfO₂, less this stack's. The learned potential is poor for open 4f shells, so it melted Y in place of Gd, and only the DFT relaxation tells the two apart. There Gd is trivalent, with its 4f electrons held in the core, so their levels are left out of the gap. Our DFT code has no PAW file of Eu, Gd or Yb with 4f in the core, so VASP calculated these cells. The undoped ones are our DFT code's.", "check_against_measurements": "This method missed its check: for six elements, differences between mean shifts were 0.32 V off, where 0.25 was allowed and predicting no change gives 0.44. That supports a large change's direction, and not its size. The other quantities are unchecked. Measured with Gd alone, in other stacks: about −0.35 V from a cap of unknown dose, though +0.11 V without the gate's silicon overlayer (Caraveo-Frescas et al., Applied Physics Letters, 2012). No measured shift was compared for Ge.", "limits": "There is no silicon channel, gate metal or fixed charge, and the layer was put at the interface by hand. The potentials have no explicit long-range electrostatics. PET-MAD's energies favour large dipoles more than r²SCAN's do, so it probably exaggerates differences between layers. The slab's free faces can set its gap. The melt's height is fixed by an assumed volume for each oxide, which the added thickness mostly repeats.", "note": "This is one small glass. Its step scatters from glass to glass by 0.6 to 1.2 V, depending on the layer, so only the mean of many is a prediction. A state's shares are of its weight inside VASP's PAW spheres, and another division would give other shares.", "zero_of_the_shifts": "The blank only adds HfO₂ to HfO₂, which should shift nothing, yet its vacuum step lies 0.26 ± 0.05 V from that of the stack with no layer, for an unknown cause. So the zero of these shifts is unsure by about that much, and those from the blank were mostly more negative than the measured ones. This layer's mean shift is negative from the blank and positive from the stack with no layer, so the calculation doesn't show which way it moves a threshold.", "threshold_shift_of_all_cells_V": {"mean": -0.176, "standard_error": 0.08, "cells": 125, "mean_from_the_stack_with_no_layer": 0.092}, "r2SCAN": {"vacuum_step_hafnia_less_silica_eV": -1.596, "slab_gap_eV": 3.597, "highest_filled_state_shares": {"O": 0.9, "Si": 0.0, "Hf": 0.1, "Gd": 0.0, "Ge": 0.0}, "lowest_empty_state_shares": {"O": 0.14, "Si": 0.0, "Hf": 0.84, "Gd": 0.01, "Ge": 0.01}, "threshold_shift_V": -0.049, "largest_force_left_eV_per_angstrom": 0.071, "dopants": {"Gd": {"effective_coordination_number": 5.42, "oxygen_bond_angstrom": 2.296, "share_of_its_oxygens_on_Si": 0.09, "share_of_its_oxygens_on_Hf": 0.73}, "Ge": {"effective_coordination_number": 4.36, "oxygen_bond_angstrom": 1.797, "share_of_its_oxygens_on_Si": 0.21, "share_of_its_oxygens_on_Hf": 0.47}}, "Si_O_Si_bridges": 45, "oxygens_on_one_Si": 6, "O_O_bonds": 0}, "structure_from_the_learned_potentials": {"cell_angstrom": [10.5, 10.5, 29.0], "elements": "O Si Si O O Si Si O O Si O O Si O O O O O Si O O O O O O O O O Si O O Si O O O Si Si O O O Si O O O Si O O Si O O Si Si Si O Si O O O O Si O O Si Si Si O Si Si O O O O O O Hf O Hf Hf O O O O Hf Hf O Hf O O O O O O Hf Hf O O Hf Hf O O Hf O O Hf Hf O O O O Hf Hf O O Hf O O Hf O O O O O Hf O O Hf O Hf O Hf O O O O Hf O O O Hf O O O O Hf O Gd O O Ge O Ge O O O O Ge Ge O O Gd Ge O O Ge O O O", "tags": "01110100000101101000111101010101000000001111011110100011100101011101100111221122212122111222121122112212222111121121112212121211122222121122112111111111111111111111111", "positions_angstrom": [[0.079, 10.281, 7.578], [6.253, 3.8, 13.137], [6.879, 5.653, 10.906], [1.199, 3.678, 9.798], [1.404, 2.57, 7.374], [6.749, 3.357, 9.034], [5.028, 10.358, 6.942], [2.867, 2.865, 5.264], [10.083, 4.404, 7.598], [9.795, 4.608, 5.986], [2.537, 8.238, 8.347], [8.064, 2.923, 9.908], [1.362, 2.436, 5.753], [9.095, 9.023, 11.557], [4.852, 0.366, 10.998], [9.0, 10.304, 5.419], [8.016, 6.795, 10.658], [5.268, 10.115, 8.522], [1.043, 3.939, 8.174], [8.203, 4.44, 5.635], [8.689, 9.068, 9.043], [5.428, 6.194, 11.46], [1.312, 2.823, 12.477], [0.763, 9.154, 10.019], [4.459, 1.349, 6.639], [0.812, 0.052, 12.27], [0.972, 0.906, 5.362], [7.205, 0.578, 10.103], [0.024, 10.211, 5.941], [3.195, 4.445, 11.654], [4.045, 9.175, 6.41], [4.711, 1.988, 10.942], [6.815, 3.069, 7.418], [0.403, 8.743, 5.42], [2.076, 5.134, 7.779], [9.358, 0.05, 8.631], [3.682, 5.298, 8.001], [0.218, 3.483, 5.226], [10.279, 6.094, 5.537], [7.656, 1.917, 5.3], [3.925, 5.788, 11.097], [0.84, 7.97, 12.418], [7.252, 4.656, 12.143], [3.406, 1.061, 13.323], [0.621, 7.326, 6.16], [3.946, 5.497, 9.533], [5.434, 2.73, 12.193], [5.899, 10.165, 10.0], [6.476, 8.744, 10.509], [2.228, 7.192, 5.949], [0.202, 9.262, 11.554], [4.264, 2.882, 6.11], [7.805, 0.562, 6.164], [8.265, 0.832, 7.709], [8.347, 1.534, 10.694], [5.426, 2.585, 9.601], [6.657, 4.929, 9.458], [6.435, 10.212, 6.16], [4.238, 3.925, 7.368], [1.296, 6.621, 11.554], [4.31, 6.599, 7.248], [0.879, 6.653, 10.003], [3.308, 7.849, 6.958], [2.122, 3.353, 11.099], [1.09, 7.912, 8.994], [9.7, 0.922, 9.962], [7.058, 3.302, 5.848], [8.077, 8.409, 10.419], [2.906, 6.953, 11.541], [5.545, 3.432, 5.231], [0.199, 7.421, 7.744], [8.333, 1.494, 12.288], [9.701, 7.388, 20.16], [1.656, 3.73, 20.061], [4.191, 3.787, 22.248], [0.309, 3.79, 23.723], [8.351, 7.837, 18.595], [0.856, 4.617, 14.094], [5.606, 5.542, 21.765], [3.076, 5.537, 21.96], [2.751, 0.286, 23.771], [0.93, 1.181, 14.769], [6.854, 2.036, 23.349], [3.423, 7.534, 18.264], [8.328, 5.537, 21.96], [6.855, 9.036, 23.349], [8.917, 9.83, 19.304], [0.768, 0.436, 19.886], [9.847, 3.502, 15.086], [8.0, 7.285, 23.772], [5.56, 3.79, 23.72], [5.604, 2.04, 21.763], [4.023, 0.094, 17.907], [1.606, 9.034, 23.35], [2.479, 7.095, 16.375], [7.391, 4.393, 16.688], [1.605, 5.536, 23.351], [4.192, 7.287, 22.25], [0.921, 4.722, 17.651], [9.184, 5.91, 17.976], [1.605, 2.036, 23.348], [0.309, 0.29, 23.722], [4.077, 0.833, 19.978], [9.442, 3.787, 22.249], [9.441, 7.288, 22.249], [0.309, 7.291, 23.725], [0.354, 2.041, 21.765], [0.718, 8.945, 15.122], [9.072, 2.784, 17.602], [0.522, 9.009, 19.443], [5.398, 5.539, 19.538], [3.078, 9.036, 21.96], [7.77, 1.409, 15.799], [0.528, 5.248, 19.668], [8.001, 0.286, 23.771], [4.213, 0.605, 15.997], [8.13, 0.318, 17.683], [4.39, 3.677, 20.099], [2.75, 7.284, 23.773], [3.077, 2.039, 21.959], [6.904, 6.688, 19.207], [8.327, 9.038, 21.96], [2.146, 7.784, 14.444], [2.751, 3.786, 23.774], [4.795, 8.829, 17.744], [9.441, 0.288, 22.247], [7.63, 9.078, 17.153], [5.716, 2.245, 19.765], [6.823, 3.861, 19.237], [4.19, 0.288, 22.248], [5.559, 0.291, 23.721], [0.356, 5.541, 21.766], [8.327, 2.038, 21.959], [5.558, 7.29, 23.724], [0.475, 6.565, 16.943], [0.356, 9.04, 21.765], [4.182, 7.065, 20.095], [0.667, 5.314, 12.199], [6.856, 5.536, 23.35], [5.606, 9.04, 21.766], [4.395, 5.692, 17.778], [9.35, 4.138, 19.921], [8.001, 3.786, 23.773], [2.106, 1.835, 19.962], [10.072, 0.496, 16.858], [3.834, 5.004, 15.623], [0.211, 6.25, 15.019], [5.308, 4.577, 14.15], [10.276, 10.362, 15.25], [1.508, 6.972, 19.009], [1.695, 1.23, 13.196], [2.595, 5.887, 14.034], [2.408, 9.372, 18.491], [6.198, 0.989, 18.312], [7.293, 2.918, 14.095], [8.245, 3.16, 15.8], [7.63, 1.019, 13.928], [8.912, 10.28, 14.172], [10.221, 8.268, 17.676], [0.84, 2.593, 16.787], [8.361, 4.289, 18.343], [6.078, 0.199, 13.763], [3.103, 2.124, 10.728], [4.432, 0.041, 14.38], [2.142, 3.663, 15.323], [3.712, 8.94, 14.207], [2.517, 1.748, 18.013]]}, "structure_after_r2SCAN": {"cell_angstrom": [10.5, 10.5, 29.0], "elements": "O Si Si O O Si Si O O Si O O Si O O O O O Si O O O O O O O O O Si O O Si O O O Si Si O O O Si O O O Si O O Si O O Si Si Si O Si O O O O Si O O Si Si Si O Si Si O O O O O O Hf O Hf Hf O O O O Hf Hf O Hf O O O O O O Hf Hf O O Hf Hf O O Hf O O Hf Hf O O O O Hf Hf O O Hf O O Hf O O O O O Hf O O Hf O Hf O Hf O O O O Hf O O O Hf O O O O Hf O Gd O O Ge O Ge O O O O Ge Ge O O Gd Ge O O Ge O O O", "tags": "01110100000101101000111101010101000000001111011110100011100101011101100111221122212122111222121122112212222111121121112212121211122222121122112111111111111111111111111", "positions_angstrom": [[0.079, 10.281, 7.578], [6.256, 3.857, 13.087], [6.89, 5.683, 10.863], [1.184, 3.7, 9.794], [1.404, 2.57, 7.374], [6.756, 3.381, 9.022], [5.028, 10.358, 6.942], [2.867, 2.865, 5.264], [10.083, 4.404, 7.598], [9.795, 4.608, 5.986], [2.537, 8.238, 8.347], [8.075, 2.947, 9.884], [1.362, 2.436, 5.753], [9.1, 9.04, 11.55], [4.851, 0.403, 10.995], [9.0, 10.304, 5.419], [8.022, 6.822, 10.626], [5.268, 10.115, 8.522], [1.043, 3.939, 8.174], [8.203, 4.44, 5.635], [8.691, 9.074, 9.037], [5.439, 6.22, 11.419], [1.291, 2.876, 12.453], [0.752, 9.181, 9.998], [4.459, 1.349, 6.639], [0.785, 0.111, 12.235], [0.972, 0.906, 5.362], [7.204, 0.602, 10.088], [0.024, 10.211, 5.941], [3.173, 4.491, 11.667], [4.045, 9.175, 6.41], [4.708, 2.024, 10.93], [6.815, 3.069, 7.418], [0.403, 8.743, 5.42], [2.076, 5.134, 7.779], [9.358, 0.05, 8.631], [3.682, 5.298, 8.001], [0.218, 3.483, 5.226], [10.279, 6.094, 5.537], [7.656, 1.917, 5.3], [3.931, 5.81, 11.085], [0.874, 8.025, 12.394], [7.268, 4.676, 12.083], [3.38, 1.12, 13.294], [0.621, 7.326, 6.16], [3.947, 5.463, 9.533], [5.425, 2.774, 12.178], [5.894, 10.192, 10.002], [6.48, 8.778, 10.519], [2.228, 7.192, 5.949], [0.203, 9.303, 11.537], [4.264, 2.882, 6.11], [7.805, 0.562, 6.164], [8.265, 0.832, 7.709], [8.346, 1.561, 10.674], [5.437, 2.615, 9.595], [6.667, 4.961, 9.414], [6.435, 10.212, 6.16], [4.238, 3.925, 7.368], [1.314, 6.662, 11.539], [4.31, 6.599, 7.248], [0.879, 6.682, 9.996], [3.308, 7.849, 6.958], [2.115, 3.392, 11.089], [1.085, 7.933, 8.986], [9.698, 0.934, 9.954], [7.058, 3.302, 5.848], [8.076, 8.432, 10.416], [2.924, 6.996, 11.495], [5.545, 3.432, 5.231], [0.199, 7.421, 7.744], [8.327, 1.534, 12.268], [9.703, 7.542, 20.068], [1.659, 3.88, 19.972], [4.205, 3.953, 22.145], [0.323, 3.956, 23.62], [8.361, 7.972, 18.506], [0.857, 4.704, 14.063], [5.62, 5.708, 21.663], [3.091, 5.703, 21.857], [2.765, 0.452, 23.668], [0.877, 1.283, 14.729], [6.869, 2.202, 23.246], [3.418, 7.663, 18.192], [8.342, 5.704, 21.858], [6.87, 9.202, 23.246], [8.929, 9.972, 19.226], [0.784, 0.592, 19.795], [9.825, 3.647, 15.024], [8.014, 7.452, 23.67], [5.574, 3.956, 23.618], [5.618, 2.206, 21.66], [4.022, 0.21, 17.866], [1.62, 9.201, 23.247], [2.48, 7.207, 16.324], [7.36, 4.503, 16.626], [1.62, 5.702, 23.248], [4.206, 7.454, 22.147], [0.898, 4.855, 17.582], [9.17, 6.054, 17.877], [1.619, 2.202, 23.246], [0.324, 0.456, 23.619], [4.08, 0.976, 19.92], [9.457, 3.953, 22.146], [9.456, 7.455, 22.146], [0.323, 7.458, 23.622], [0.369, 2.207, 21.662], [0.743, 9.056, 15.062], [9.045, 2.9, 17.549], [0.519, 9.173, 19.35], [5.407, 5.695, 19.466], [3.092, 9.202, 21.858], [7.783, 1.5, 15.756], [0.537, 5.396, 19.589], [8.015, 0.452, 23.668], [4.181, 0.699, 15.954], [8.112, 0.455, 17.635], [4.389, 3.838, 20.014], [2.764, 7.45, 23.67], [3.091, 2.205, 21.857], [6.931, 6.803, 19.12], [8.341, 9.204, 21.858], [2.133, 7.861, 14.396], [2.766, 3.952, 23.671], [4.782, 8.953, 17.666], [9.455, 0.454, 22.145], [7.631, 9.219, 17.091], [5.692, 2.4, 19.673], [6.821, 3.997, 19.184], [4.205, 0.454, 22.145], [5.573, 0.458, 23.618], [0.371, 5.708, 21.663], [8.342, 2.204, 21.856], [5.573, 7.456, 23.621], [0.486, 6.691, 16.883], [0.37, 9.206, 21.662], [4.196, 7.224, 20.013], [0.651, 5.374, 12.181], [6.87, 5.702, 23.247], [5.62, 9.206, 21.663], [4.403, 5.846, 17.738], [9.363, 4.294, 19.844], [8.015, 3.952, 23.67], [2.115, 1.994, 19.907], [10.062, 0.585, 16.83], [3.857, 5.101, 15.579], [0.26, 6.367, 14.962], [5.322, 4.676, 14.07], [10.254, 10.438, 15.223], [1.502, 7.104, 18.922], [1.668, 1.286, 13.169], [2.593, 5.978, 13.976], [2.406, 9.498, 18.427], [6.187, 1.122, 18.249], [7.286, 2.985, 14.054], [8.23, 3.269, 15.738], [7.62, 1.074, 13.902], [8.883, 10.316, 14.159], [10.226, 8.397, 17.596], [0.84, 2.691, 16.76], [8.35, 4.432, 18.273], [6.065, 0.254, 13.748], [3.105, 2.176, 10.709], [4.413, 0.101, 14.346], [2.139, 3.748, 15.266], [3.701, 9.004, 14.164], [2.558, 1.884, 17.975]]}, "run_times": ["melt and quench of 2 cells with the learned potential PET-MAD, 64 runs (167 atoms): 2,115 to 6,260 s each on 4 vCPUs (AMD EPYC, Intel Xeon).", "r²SCAN relaxation in VASP, 127 runs (167 atoms): 898 to 16,058 s each on 16 vCPUs (AMD EPYC, Intel Xeon).", "HSE06 single point in VASP, 4 runs (167 atoms): 1,691 to 2,529 s each on 16 vCPUs (AMD EPYC).", "r²SCAN relaxation in VASP, with no result as it passed its time limit: 24,004 s on 16 vCPUs (AMD EPYC)."]}